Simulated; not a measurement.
{"formula": "KLi3Mn4F12", "space_group": "Im-3", "property": "refractive index and optical absorption", "method": {"name": "r²SCAN+U by independent particles, moved to HSE06's gap, without excitons, local fields, phonons or spin–orbit coupling", "program": "dft", "known_error": "We have no test on magnets, and in our tests on 54 other crystals with direct gaps over 1.2 eV, it missed the refractive index measured below the gap by 3% on average."}, "notes": ["In a magnet one shift for all transitions is crude, and those within an ion's own shell, which colour many such crystals, are missing.", "The onsets share the error of HSE06's gap. We have no test on such salts of divalent manganese, and in our tests on ten ionic halides without moments, to which it gave 4 to 6 eV, HSE06 was 1.1 to 2.6 eV narrower than the measured band gap.", "The remaining notes are on the crystal's structure and ground state.", "In our tests on five chlorides and bromides, the gap in r²SCAN with a U was up to 1.5 eV too narrow. We have tested no fluoride, whose gap may be several eV too narrow.", "r²SCAN+U can choose the wrong magnetic order, or give one to a crystal that really has none."], "structure": {"cell": {"a": 7.838}, "sites": [["K", "2a", 0, 0, 0], ["Li", "6b", 0, 0.5, 0.5], ["Mn", "8c", 0.25, 0.25, 0.25], ["F", "24g", 0, 0.1715, 0.3165]], "relaxed_in": "r²SCAN+U (U = 1.7 eV on Mn)", "starting_structure": "a calculated one from the Alexandria database"}, "values": {"refractive_index_at_long_wavelengths": 1.47, "electronic_permittivity": 2.17, "refractive_index_at_589_nm": 1.48, "abbe_number": 74, "onset_of_direct_absorption_at_1_per_μm_eV": 6.24, "onset_above_band_gap_eV": 0.81, "onset_of_direct_absorption_at_10_per_μm_eV": 6.99, "direct_absorption_at_589_nm_per_μm": 0, "efficiency_of_an_ideal_solar_cell_0.5_μm_thick_by_direct_absorption_percent": 0.0}, "ground_state": {"method": "r²SCAN+U", "program": "dft", "energy_above_hull_meV_per_atom": 39, "magnetic_order": "antiferromagnetic"}, "notes_on_the_results": {"notes": ["Every transition is moved up by 1.13 eV, which makes the least direct gap 5.52 eV, as in HSE06. The band gap in HSE06 is 5.44 eV, and without phonons nothing is absorbed between the two.", "The transition across r²SCAN+U's least direct gap is forbidden or nearly so: its Kane energy 2|p|²/m is under 0.01 eV. The first transition at that point whose mean Kane energy is 1 eV or more lies 2.99 eV higher.", "Direct absorption that is under 1 per μm, but can still matter in a thick piece, begins at the least direct gap of 5.52 eV.", "Up to 13 eV, the mean ε₂, smoothed by 0.1 eV, has peaks of 0.75 at 7.1 eV, 0.96 at 8.0 eV, 1.9 at 10.2 eV and 2.0 at 11.7 eV."]}, "run_times": {"this_property": ["HSE06 single point with band energies (40 atoms, 3×3×3 k-mesh, bands at 3 k-points, spin-polarised): 91 s on 32 vCPUs (Intel Xeon).", "r²SCAN+U single point with independent-particle optics (40 atoms, 108 k-points, 311 bands, k·p interpolation between the k-points, spin-polarised): 3.6 min on 16 vCPUs (Intel Xeon).", "r²SCAN+U single point with independent-particle optics (40 atoms, 108 k-points, 1 k-point for the optics, 105 empty bands, spin-polarised): 15 s on 16 vCPUs (AMD EPYC).", "Together these used 1.8 vCPU-hours."]}}